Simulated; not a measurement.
{"formula": "SrRhAs", "space_group": "I4_1md", "property": "electric field gradients and quadrupole couplings", "method": {"name": "r²SCAN", "program": "dft", "known_error": "In our tests on 74 crystals, 83 quadrupole couplings of various elements lay typically 10% from the measured ones, and within 25% four times in five, though small ones can be far off."}, "notes": ["The gradients are for atoms at rest. Vzz is the tensor's principal value of largest size. A coupling is the size of eQVzz/h, for the isotope's tabulated quadrupole moment Q (Stone, IAEA, INDC(NDS)-0833, 2021)."], "caution": "Some of these results are doubtful; see the notes after them.", "values": {"sites": {"Sr": {"Vzz_1e21_V_per_m2": -1.63, "asymmetry": 0.08, "isotope": "87Sr", "quadrupole_coupling_size_MHz": 12.0, "highest_NQR_line_MHz": 2.0}, "Rh": {"Vzz_1e21_V_per_m2": -5.15, "asymmetry": 0.11}, "As": {"Vzz_1e21_V_per_m2": -1.73, "asymmetry": 0.33, "Vzz_axis": "at right angles to c", "isotope": "75As", "quadrupole_coupling_size_MHz": 13.0, "highest_NQR_line_MHz": 6.61}}}, "structure": {"cell": {"a": 4.392, "c": 14.107}, "sites": [["Sr", "4a", 0, 0, 0], ["Rh", "4a", 0, 0, 0.4119], ["As", "4a", 0, 0, 0.5825]], "relaxed_in": "r²SCAN", "starting_structure": "a calculated one from the Alexandria database"}, "ground_state": {"method": "r²SCAN", "program": "dft", "energy_above_hull_meV_per_atom": 45, "magnetic_order": "none"}, "notes_on_the_results": {"notes": ["By Löwdin's projections, As's p orbital along the axis of Vzz holds 1.22 electrons, and the two across it 1.22 each on average. These counts move charge from anions to cations, so they compare only between sites with like neighbours, and to about 0.03 electron. In our tests an imbalance of under 0.2 electron followed the gradient poorly.", "At Sr and Rh, a coarser mesh of k-points may change the gradient by up to a quarter, or by 0.04 × 10²¹ V/m² where it is small.", "The remaining notes are on the crystal's structure and ground state.", "The crystal lies 45 meV per atom above another structure of this formula, one from OQMD in space group P2_13."]}, "run_times": {"this_property": ["r²SCAN single point with electric field gradients (6 atoms, 3,087 k-points): 21 s on 16 vCPUs (Intel Xeon).", "r²SCAN single point with electric field gradients (6 atoms, 1,600 k-points): 38 s on 4 vCPUs (Intel Xeon).", "r²SCAN single point (6 atoms, 800 k-points): 46 s on 4 vCPUs (Intel Xeon).", "Together these used 11 vCPU-minutes."]}}